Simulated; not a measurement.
{"formula": "LaZnFeTiO6", "space_group": "Pc", "property": "relaxed structure and formation energy", "method": {"name": "r²SCAN+U (U = 2.5 eV on Fe and 1.4 eV on Ti)", "program": "dft", "known_error": "On oxides and halides with a U in our tests, it missed measured formation enthalpies by 0.03 eV per atom and volumes by 1% on average. Its competing phases and elements may have used any of our builds. Put on one zero, their energies agreed within 0.13 meV per atom in nine of ten, but about one magnetic run in fifty ended in another state."}, "notes": ["A learned potential took the relaxation's first steps, and DFT finished it. No distortion of lower symmetry was looked for, except any that an order of spins or orbitals brings, so the crystal may be unstable against one.", "The hull is built from a list of measured and predicted phases of these elements, in the same method. Most of those were relaxed by a learned potential and then loosely by DFT, which in a few left the potential's cell as it was.", "The energies of the metals with a U, and of O₂, F₂ and Cl₂, each have a shift that is fitted to measured formation enthalpies.", "A label such as O1 counts that element's sites, in the structure's order.", "Our list of phases has no other structure of this formula, so none was compared.", "In our tests on oxides, the gap in r²SCAN with a U missed measured ones by 0.5 eV on average, and was about as often too wide as too narrow.", "r²SCAN+U can choose the wrong magnetic order, or give one to a crystal that really has none."], "structure": {"cell": {"a": 5.349, "b": 6.135, "c": 9.103, "beta": 125.83}, "sites": [["La", "2a", 0, 0.1555, 0], ["Zn", "2a", 0.4987, 0.1451, 0.5007], ["Fe", "2a", 0.2414, 0.3099, 0.7408], ["Ti", "2a", 0.7511, 0.3116, 0.257], ["O", "2a", 0.062, 0.103, 0.3028], ["O", "2a", 0.3726, 0.4262, 0.2063], ["O", "2a", 0.4665, 0.0941, 0.7006], ["O", "2a", 0.533, 0.2306, 0.0038], ["O", "2a", 0.8448, 0.2255, 0.498], ["O", "2a", 0.95, 0.4395, 0.7909]], "relaxed_in": "r²SCAN+U (U = 2.5 eV on Fe and 1.4 eV on Ti)", "before_relaxation": {"source": "a calculated one from the Alexandria database", "space_group": "Pc", "cell": {"a": 5.387, "b": 6.201, "c": 9.182, "beta": 125.87}, "sites": [["La", "2a", 0, 0.1514, 0], ["Zn", "2a", 0.4979, 0.149, 0.5001], ["Fe", "2a", 0.2414, 0.3117, 0.7405], ["Ti", "2a", 0.7506, 0.314, 0.2553], ["O", "2a", 0.0594, 0.1022, 0.3016], ["O", "2a", 0.3702, 0.4221, 0.2045], ["O", "2a", 0.4659, 0.0966, 0.7006], ["O", "2a", 0.5375, 0.235, 0.0034], ["O", "2a", 0.8466, 0.2258, 0.4978], ["O", "2a", 0.9507, 0.4379, 0.7922]]}}, "values": {"formation_energy_eV_per_atom": -2.692, "energy_above_hull_meV_per_atom": 89, "band_gap_eV": 2.72, "gap_is_direct": false, "least_direct_gap_eV": 2.74, "density_g_per_cm3": 5.54, "volume_Å3_per_atom": 12.11, "magnetic_order": "antiferromagnetic", "kind_of_order_is_decided_in_this_method": true, "net_moment_μB_per_formula_unit": 0.0, "dimensions_of_bonding": 3, "is_polar": true, "nearest_neighbours_Å": {"Ti–O": 1.78, "Fe–O": 1.86, "Zn–O": 1.93, "La–O": 2.42}, "neighbours": {"La": "9 O at 2.42 to 2.87 Å", "Zn": "4 O (3 at 1.93 to 1.96 and 1 at 2.31 Å) [ZnO₄, with angles of 83 to 131°]", "Fe": "5 O at 1.86 to 2.04 Å [FeO₅ square pyramid]", "Ti": "5 O at 1.78 to 2.01 Å [TiO₅ square pyramid]", "O1": "1 Ti at 1.94 Å, 1 Zn at 1.96 Å (Ti–O–Zn 121°) and 2 La at 2.56 and 2.60 Å", "O2 and O6": "1 Fe at 1.86 to 2.03 Å, 1 Ti at 1.78 to 1.93 Å (Fe–O–Ti 136 to 139°) and 1 La at 2.42 to 2.48 Å", "O3": "1 Zn at 1.95 Å, 1 Fe at 1.96 Å (Zn–O–Fe 118°) and 2 La at 2.56 and 2.57 Å", "O4": "1 Ti at 1.94 Å, 1 Fe at 2.01 Å (Ti–O–Fe 149°), 1 Zn at 2.31 Å and 2 La at 2.56 and 2.87 Å", "O5": "1 Zn at 1.93 Å, 1 Ti at 2.01 Å, 1 Fe at 2.04 Å and 1 La at 2.48 Å"}, "shortest_distances_of_other_pairs_Å": {"La–Zn": 3.24, "Zn–Fe": 3.35, "Zn–Ti": 3.36, "La–Fe": 3.36, "La–Ti": 3.38, "Fe–Ti": 3.52}, "lowest_mixture_of_other_formulas": [{"formula": "La2Ti2O7", "space_group": "P2_1", "share_of_atoms": 0.55, "formation_energy_eV_per_atom": -3.661, "structure_is_from": "the Materials Project"}, {"formula": "ZnFe2O4", "space_group": "Fd-3m", "share_of_atoms": 0.35, "formation_energy_eV_per_atom": -1.705, "structure_is_from": "the Materials Project"}, {"formula": "ZnO", "space_group": "P6_3mc", "share_of_atoms": 0.1, "formation_energy_eV_per_atom": -1.71, "structure_is_from": "the Materials Project"}], "energy_above_that_mixture_meV_per_atom": 89}, "notes_on_the_results": {"notes": ["Through its 9 O, La shares a face with 1 Zn, edges with 1 Zn, 3 Fe and 3 Ti, and corners with 6 La, 2 Zn, 1 Fe and 1 Ti. Through its 4 O, Zn shares a face with 1 La, an edge with 1 La, and corners with 2 La, 3 Fe and 3 Ti. Through its 5 O, Fe shares edges with 3 La, and corners with 1 La, 3 Zn and 4 Ti. Through its 5 O, Ti shares edges with 3 La, and corners with 1 La, 3 Zn and 4 Fe.", "The formation energy is relative to double hcp La, hcp Zn, Fe's fitted energy, Ti's fitted energy and O₂'s fitted energy.", "Occupations of the d shells' natural orbitals, out of 1 for each spin, with U = 2.5 eV on Fe and 1.4 eV on Ti: Fe, majority 1.00 × 2, 0.99 × 3 and minority 0.26, 0.21, 0.14, 0.12, 0.09; Ti, majority 0.29, 0.26, 0.20 × 2, 0.16 and minority 0.29, 0.26, 0.21, 0.18, 0.15.", "The band gap is indirect, from the zone-boundary point k = (0.5, 0, 0) to a point near k = (0.01, 0.24, −0.37). The least direct gap lies at the zone-boundary point k = (0.5, 0, 0). Here k is in the reciprocal axes of the conventional cell."]}, "run_times": {"relaxation_and_ground_state": ["The learned potential PET-OMat, first guess at the structure, which DFT may not use (20 atoms): 16 s on 4 vCPUs (AMD EPYC).", "r²SCAN+U single point, 8 runs (20 atoms): from 19 s (36 k-points, light settings) to 45 s (48 k-points, spin-polarised) on 4 vCPUs (AMD EPYC), summing to 4.2 min.", "r²SCAN+U single point, 13 runs (spin-polarised): from 9 s (20 atoms, 36 k-points, light settings) to 37 s (20 atoms, 144 k-points) on 16 vCPUs (AMD EPYC), summing to 4.3 min.", "r²SCAN+U relaxation (20 atoms, 36 k-points, spin-polarised, 7 steps): 27 s on 16 vCPUs (AMD EPYC).", "r²SCAN+U single point with band energies, 3 runs (20 atoms, 144 k-points, spin-polarised): from 43 s (bands at 34 k-points) to 76 s (bands at 160 k-points) on 16 vCPUs (AMD EPYC), summing to 2.8 min.", "Together these used 2.3 vCPU-hours."]}}